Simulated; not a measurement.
{"formula": "C32H30Si2", "space_group": "P-1", "property": "effective masses", "method": {"name": "r²SCAN+rVV10 without spin–orbit coupling or phonons, as the bare bands' conductivity masses, averaged over each edge's carriers at 300 K", "program": "The DFT code and BoltzTraP2 26.3.1"}, "notes": ["A carrier's mass is the harmonic mean over directions.", "The distance to the next band is the least at one k-point, among the states within 0.1 eV of the edge.", "A density-of-states mass gives the effective density of states at 300 K, and can lie under the conductivity mass where a band isn't parabolic.", "Values are capped at 50 mₑ. A heavier mass is only rough, and the interpolation's noise can make it far too light.", "Coordinates of k are in the reciprocal axes of the conventional cell."], "caution": "Some of these results are doubtful; see the notes after them.", "structure": {"cell": {"a": 5.713, "b": 9.957, "c": 11.583, "alpha": 75.75, "beta": 77.11, "gamma": 85.03}, "sites": [["Si", "2i", 0.1021, 0.2656, 0.3818], ["C", "2i", 0.0034, 0.86, 0.8143], ["C", "2i", 0.005, 0.9293, 0.9064], ["C", "2i", 0.0132, 0.1961, 0.266], ["C", "2i", 0.1618, 0.9581, 0.081], ["C", "2i", 0.1673, 0.8865, 0.986], ["C", "2i", 0.1646, 0.671, 0.5177], ["C", "2i", 0.1812, 0.4171, 0.881], ["C", "2i", 0.1853, 0.3452, 0.7885], ["C", "2i", 0.2658, 0.1227, 0.4728], ["C", "2i", 0.3186, 0.4063, 0.3039], ["C", "2i", 0.3234, 0.9143, 0.159], ["C", "2i", 0.3332, 0.7756, 0.9749], ["C", "2i", 0.3353, 0.378, 0.9588], ["C", "2i", 0.3449, 0.2374, 0.7754], ["C", "2i", 0.4874, 0.8049, 0.1472], ["C", "2i", 0.4931, 0.7333, 0.0523], ["H", "2i", 0.0548, 0.5038, 0.8891], ["H", "2i", 0.0566, 0.3748, 0.7299], ["H", "2i", 0.1063, 0.6342, 0.4474], ["H", "2i", 0.1503, 0.0413, 0.5335], ["H", "2i", 0.2582, 0.4838, 0.231], ["H", "2i", 0.2634, 0.586, 0.5678], ["H", "2i", 0.2884, 0.7545, 0.4714], ["H", "2i", 0.321, 0.9688, 0.2296], ["H", "2i", 0.3554, 0.1661, 0.5288], ["H", "2i", 0.3536, 0.4603, 0.3695], ["H", "2i", 0.3361, 0.722, 0.9036], ["H", "2i", 0.3307, 0.4309, 0.0307], ["H", "2i", 0.344, 0.1796, 0.7074], ["H", "2i", 0.4063, 0.0756, 0.4127], ["H", "2i", 0.4903, 0.3617, 0.2642]], "relaxed_in": "r²SCAN+rVV10", "starting_structure": "a measured one from the Crystallography Open Database"}, "values": {"electron_mass_mₑ": 1.9, "electron_masses_by_direction_mₑ": {"along a": 0.67, "at 7° from b": 14, "at 6° from the normal to the ab plane": "over 50"}, "electron_density_of_states_mass_mₑ": 3.2, "effective_density_of_conduction_states_at_300_K_per_cm3": 1.4e+20, "conduction_bottom_at": "zone-boundary point k = (0.5, 0, 0)", "distance_to_the_next_conduction_band_eV": 1.74, "hole_mass_mₑ": 11, "hole_masses_by_direction_mₑ": {"at 22° from [1−10]": 5.2, "at 9° from [110]": 13, "at 2° from the normal to the ab plane": "over 50"}, "hole_density_of_states_mass_mₑ": 7.3, "effective_density_of_valence_states_at_300_K_per_cm3": 4.9e+20, "valence_top_at": "Γ", "distance_to_the_next_valence_band_eV": 0.86}, "ground_state": {"method": "r²SCAN+rVV10", "program": "dft", "energy_above_hull_meV_per_atom": 170, "magnetic_order": "none"}, "notes_on_the_results": {"notes": ["Electrons, whose edge lies at the zone-boundary point k = (0.5, 0, 0): 0.67 mₑ along a, 14.2 at 7° from b and 64 at 6° from the normal to the ab plane, with a harmonic mean of 1.89. Their density-of-states mass, with all bands and valleys, is 3.16 mₑ. At the edge's own wavevector, the next band lies 1.87 eV higher. Among the states within 0.1 eV of the edge, that vertical distance falls to about 1.74 eV.", "Holes, whose edge lies at Γ: 5.22 mₑ at 22° from [1−10], 13.2 at 9° from [110] and 230 at 2° from the normal to the ab plane, with a harmonic mean of 11.1. Their density-of-states mass, with all bands and valleys, is 7.27 mₑ. At the edge's own wavevector, the next band lies 1.41 eV lower. Among the states within 0.1 eV of the edge, that vertical distance falls to about 0.86 eV.", "The remaining notes are on the crystal's structure and ground state.", "In our tests on crystals of molecules, so narrow a gap in r²SCAN+rVV10 was typically 25 to 40% narrower than HSE06's, which may itself be too narrow."], "on_the_method": {"known_error": "We have no test on crystals of molecules or on bands as narrow as its holes', whose masses depend strongly on the functional, and whose real carriers often hop as small polarons."}}, "run_times": {"this_property": ["r²SCAN+rVV10 single point with band energies, 5 runs (64 atoms, 54 k-points): from 14 s (bands at 50 k-points) to 82 s (bands at 260 k-points) on 16 vCPUs, summing to 3.7 min.", "BoltzTraP2, band interpolation and Boltzmann transport (64 atoms, 2 bands, 563 irreducible k-points): 4 s on 4 vCPUs (AMD EPYC).", "Together these used 59 vCPU-minutes."]}}